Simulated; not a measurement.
{"formula": "SbSe2", "space_group": "C2/m", "property": "orbital make-up of the electronic states", "method": {"name": "r²SCAN+rVV10, with Löwdin's projections of the states", "program": "our DFT code", "known_error": "In our tests on 61 crystals, our DFT code and VASP agreed within 0.05 eV on a centre and 1 point on a share nine times in ten, but another choice of orbitals often changes a share by 10 to 60% of itself, and typically moves a centre by 0.1 eV, or by 0.3 for an early metal's d and 0.7 for a metal's p."}, "notes": ["Our DFT code projects the states on free atoms' orbitals, made orthogonal by Löwdin's method, and our own script averages over energy, so counts and shares are approximate.", "A shell's centre is the mean energy of the middle 80% of its filled states, over all its element's atoms, and its marks are the means around their 10% and 90% points. Its count includes its share of the bonds, so a formally empty shell has one too.", "Energies are from the valence-band top, and states are counted down to −17 eV. A shell may have gaps between its marks, so its centre is a mean and needn't be a level. Weight in a distant band can pull a mark far out, and the centre too.", "The shares of the highest filled and the lowest empty state are means over any states that are degenerate with them. Those within 0.3 eV can differ, since a flatter band nearby can outweigh that state.", "The rest of the states lies in shells that aren't named, such as most elements' outer s, or in no orbital, as between the atoms.", "These states are calculated without spin–orbit coupling, which would split Sb 5p and Se 4p.", "The remaining notes are on the crystal's structure and ground state.", "Without spin–orbit coupling, a narrow gap in r²SCAN+rVV10 of a compound of Sb, Te, Hg or Tl can be too wide as well as too narrow."], "caution": "The crystal's structure or ground state is in some doubt; see the notes after the results.", "structure": {"cell": {"a": 16.319, "b": 4.06, "c": 12.188, "beta": 125.35}, "sites": [["Sb", "4i", 0.1191, 0, 0.4163], ["Sb", "4i", 0.1879, 0, 0.076], ["Se", "4i", 0.1635, 0, 0.8455], ["Se", "4i", 0.2913, 0, 0.6509], ["Se", "4i", 0.4119, 0, 0.4441], ["Se", "4i", 0.4672, 0, 0.0652]], "relaxed_in": "r²SCAN+rVV10", "starting_structure": "a calculated one from the Alexandria database"}, "values": {"filled_shells": {"Sb 5s": {"electrons_per_atom": 1.9, "centre_eV": -8.61, "lower_mark_eV": -12.7, "upper_mark_eV": -2.0}, "Sb 5p": {"electrons_per_atom": 2.5, "centre_eV": null, "lower_mark_eV": null, "upper_mark_eV": -1.7}, "Se 4p": {"electrons_per_atom": 4.3, "centre_eV": -3.04, "lower_mark_eV": -6.5, "upper_mark_eV": -0.9}}, "shares_within_0.3_eV_of_the_valence_band_top_percent": {"Se 4p": 83, "Sb 5s": 8, "Sb 5p": 6, "the rest": 2}, "shares_within_0.3_eV_of_the_conduction_band_bottom_percent": {"Sb 5p": 47, "Se 4p": 38, "Sb 5s": 3, "the rest": 13}, "shares_of_the_highest_filled_state_percent": {"Se 4p": 88, "Sb 5s": 8, "Sb 5p": 2, "the rest": 1}, "shares_of_the_lowest_empty_state_percent": {"Sb 5p": 54, "Se 4p": 30, "Sb 5s": 2, "the rest": 14}}, "ground_state": {"method": "r²SCAN+rVV10", "program": "our DFT code", "energy_above_hull_meV_per_atom": 0, "magnetic_order": "none"}, "notes_on_the_results": {"notes": ["Part of Sb 5p lies far down, among the s bands, which pull its lower mark down to −10.9 eV, and can pull its centre too, which comes out at −4.14 eV, so neither is given as a value.", "The remaining notes are on the crystal's structure and ground state.", "Learned potentials relaxed some other structures of this formula and put them higher, and DFT didn't calculate them, so one may still be lower."]}, "run_times": {"this_property": ["Our DFT code, r²SCAN+rVV10 single point with density of states (12 atoms, 7×7×7 k-mesh, 15×15×15 k-mesh for the density of states): 2.8 min on 16 vCPUs (AMD EPYC)."]}}